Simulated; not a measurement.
{"formula": "Ga3AlN4", "space_group": "Pm", "property": "dielectric response", "method": {"name": "r²SCAN perturbation theory, at 0 K", "program": "dft", "known_error": "In our tests against measurements, in r²SCAN, electronic permittivities of main-group and closed-shell compounds were typically 4% too high (65 crystals), and static ones under 20 were 4% off (85, mostly measured at room temperature)."}, "notes": ["The indices and the reflectance, at normal incidence, hold well below the gap and above the vibrations, and the polarisability is by Clausius and Mossotti's relation. A single permittivity is a mean over directions, and the single index and the reflectance follow from the mean electronic permittivity. The principal indices are listed lowest first, and the birefringence is their spread.", "Tensors have x along a and y in the plane of a and b, and a Born tensor is that of the atom at its site's listed position, with a row for each direction of the field. An element's sites are numbered in the structure's order.", "The listed frequencies are harmonic, at Γ and transverse, with each degenerate set given once. Stability away from Γ wasn't calculated.", "The static permittivity is for a cell that keeps its shape, so it leaves out any part from a piezoelectric strain.", "The remaining notes are on the crystal's structure and ground state.", "The gap in r²SCAN is typically 20 to 30% too narrow, by our tests."], "structure": {"cell": {"a": 5.139, "b": 3.163, "c": 5.477, "beta": 90.04}, "sites": [["Ga", "1a", 0, 0, 0], ["Ga", "1a", 0.4993, 0, 0.6653], ["Ga", "1b", 0.0001, 0.5, 0.4964], ["Al", "1b", 0.4987, 0.5, 0.1642], ["N", "1a", 0.3819, 0, 0.0055], ["N", "1a", 0.879, 0, 0.6653], ["N", "1b", 0.3798, 0.5, 0.4909], ["N", "1b", 0.8675, 0.5, 0.1642]], "relaxed_in": "r²SCAN", "starting_structure": "a calculated one from the Materials Project"}, "values": {"static_permittivity": 9.4, "electronic_permittivity": 5.07, "ionic_permittivity": 4.33, "refractive_index": 2.25, "principal_refractive_indices": [2.24, 2.241, 2.273], "birefringence": 0.032, "reflectance_below_the_gap": 0.148, "electronic_polarisability_Å3_per_formula_unit": 12.2, "static_permittivity_tensor": [[10.1, 0, -0.01], [0, 9.05, 0], [-0.01, 0, 9.07]], "electronic_permittivity_tensor": [[5.17, 0, 0], [0, 5.02, 0], [0, 0, 5.02]], "born_charges_e": [{"site": "Ga1", "mean": 2.64, "tensor": [[2.66, 0, 0.15], [0, 2.65, 0], [-0.11, 0, 2.61]]}, {"site": "Ga2", "mean": 2.66, "tensor": [[2.84, 0, -0.01], [0, 2.63, 0], [-0.02, 0, 2.51]]}, {"site": "Ga3", "mean": 2.66, "tensor": [[2.69, 0, -0.15], [0, 2.62, 0], [0.11, 0, 2.66]]}, {"site": "Al", "mean": 2.62, "tensor": [[2.73, 0, 0.01], [0, 2.49, 0], [0.02, 0, 2.63]]}, {"site": "N1", "mean": -2.59, "tensor": [[-2.74, 0, -0.01], [0, -2.45, 0], [0.02, 0, -2.58]]}, {"site": "N2", "mean": -2.66, "tensor": [[-2.73, 0, 0.02], [0, -2.62, 0], [0, 0, -2.61]]}, {"site": "N3", "mean": -2.64, "tensor": [[-2.73, 0, 0], [0, -2.64, 0], [-0.02, 0, -2.54]]}, {"site": "N4", "mean": -2.69, "tensor": [[-2.72, 0, -0.02], [0, -2.66, 0], [0, 0, -2.68]]}], "infrared_active_frequencies_cm-1": [144, 158, 163, 199, 252, 264, 318, 404, 413, 557, 566, 567, 567, 588, 605, 629, 656, 657, 699, 709, 716], "permittivity_that_each_adds": [0.0, 0.0, 0.0, 0.0, 0.03, 0.02, 0.0, 0.11, 0.14, 1.16, 0.16, 0.89, 0.57, 0.49, 0.03, 0.39, 0.03, 0.24, 0.03, 0.02, 0.03], "other_optical_frequencies_cm-1": [], "highest_polar_longitudinal_frequency_cm-1": 798}, "ground_state": {"method": "r²SCAN", "program": "dft", "energy_above_hull_meV_per_atom": 4, "magnetic_order": "none"}, "notes_on_the_results": {"notes": ["Of the 4.33 that the ions add to the mean permittivity, 1.16 comes from the vibration at 557 cm⁻¹ (kinetic energy 80% N and 10% Al), 0.89 from that at 567 cm⁻¹ (86% N and 14% Ga) and 0.57 from that at 567 cm⁻¹ (86% N and 13% Ga). The lowest vibration that adds 0.1 or more is at 404 cm⁻¹ (44% Al, 38% Ga and 18% N), and adds 0.11. The polar vibrations' mean frequency, weighted by what each adds and taken over inverse squares, is 562 cm⁻¹. That leaves out those under 404 cm⁻¹, which together add only 0.05.", "The lowest optical vibration's kinetic energy is 89% Ga and 11% N, and the highest one's 95% N.", "The remaining notes are on the crystal's structure and ground state.", "An estimate puts this formula's other structure higher. It rests on a stored DFT result in the DFT code's r²SCAN."]}, "run_times": {"this_property": ["r²SCAN DFPT Γ-point phonons, permittivity and Born charges with their ground state (8 atoms, 168 k-points, 672-point k-mesh for the field's response in a reduced basis): 2.2 min on 16 vCPUs (AMD EPYC)."]}}